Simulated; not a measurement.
{"formula": "Bi2Mo2O9", "space_group": "P2_1/c", "property": "relaxed structure and ground state", "method": {"name": "B3LYP", "program": "dft", "in_general": "The crystal is relaxed with density functional theory in a plane-wave PAW code, using B3LYP, a hybrid functional that was fitted to molecules, with a fifth of exact exchange, with spin. DFT starts from a learned potential's guess (PET-MAD or PET-OMat) where that lies near the starting structure, and from the starting structure too where the guess goes far. A few collinear magnetic orders are tried wherever a moment survives, and the relaxation keeps the starting symmetry unless such an order lowers it. All this is at 0 K, for perfectly ordered crystals, without zero-point energy, spin–orbit coupling, a Hubbard U or long-range dispersion forces. Here r²SCAN relaxes each crystal first and searches its magnetic orders. B3LYP then relaxes it again on a coarser k-mesh, and its energy is corrected to the usual mesh by the change that r²SCAN shows between the two. In HSE06, where we tested it, that leaves an error of about 2 meV per atom in an insulator, and up to 20 in a metal. Where both functionals give a crystal no moments and a gap of over 0.15 eV, and r²SCAN shows that the coarser mesh displaces its structure, that is corrected in the same way.", "caveats": ["Spin–orbit coupling, which is left out, may narrow this gap. In our tests on 266 insulators with bismuth, pooled over methods from PBE and r²SCAN to hybrids and G₀W₀, it took 0.45 eV off the gap in the median, and up to 1.7."]}, "structure": {"cell": {"a": 12.126, "b": 11.031, "c": 17.246, "beta": 134.66}, "sites": [["Bi", "4e", 0.0042, 0.1262, 0.2414], ["Bi", "4e", 0.343, 0.6126, 0.2535], ["Bi", "4e", 0.3407, 0.6281, 0.608], ["Bi", "4e", 0.3665, 0.1194, 0.6004], ["Mo", "4e", 0.0034, 0.6276, 0.9209], ["Mo", "4e", 0.0118, 0.6263, 0.5925], ["Mo", "4e", 0.3256, 0.6216, 0.9185], ["Mo", "4e", 0.3398, 0.1325, 0.9244], ["O", "4e", 0.0732, 0.2463, 0.6743], ["O", "4e", 0.072, 0.5103, 0.8958], ["O", "4e", 0.079, 0.0037, 0.9007], ["O", "4e", 0.0971, 0.7385, 0.6945], ["O", "4e", 0.1329, 0.1983, 0.0301], ["O", "4e", 0.1497, 0.0636, 0.6001], ["O", "4e", 0.1618, 0.5685, 0.6042], ["O", "4e", 0.1683, 0.6827, 0.0566], ["O", "4e", 0.2086, 0.511, 0.8161], ["O", "4e", 0.2163, 0.2531, 0.8942], ["O", "4e", 0.2183, 0.7436, 0.9051], ["O", "4e", 0.2332, 0.0114, 0.8318], ["O", "4e", 0.4203, 0.5499, 0.0435], ["O", "4e", 0.4418, 0.0779, 0.0599], ["O", "4e", 0.455, 0.679, 0.9101], ["O", "4e", 0.4617, 0.1801, 0.9107], ["O", "4e", 0.459, 0.7362, 0.7547], ["O", "4e", 0.4749, 0.0118, 0.747]], "relaxed_in": "B3LYP", "starting_structure": "a measured one from the Crystallography Open Database", "before_relaxation": {"space_group": "P2_1/c", "cell": {"a": 11.899, "b": 10.813, "c": 16.86, "beta": 134.76}, "sites": [["Bi", "4e", 0.0027, 0.1232, 0.2441], ["Bi", "4e", 0.3408, 0.6228, 0.253], ["Bi", "4e", 0.345, 0.6229, 0.6033], ["Bi", "4e", 0.3566, 0.1209, 0.6002], ["Mo", "4e", 0.0053, 0.625, 0.9216], ["Mo", "4e", 0.0079, 0.6272, 0.5893], ["Mo", "4e", 0.3301, 0.623, 0.9173], ["Mo", "4e", 0.3365, 0.1321, 0.9209], ["O", "4e", 0.075, 0.241, 0.674], ["O", "4e", 0.079, 0.505, 0.899], ["O", "4e", 0.091, 0.006, 0.907], ["O", "4e", 0.098, 0.74, 0.694], ["O", "4e", 0.137, 0.2, 0.038], ["O", "4e", 0.143, 0.056, 0.595], ["O", "4e", 0.158, 0.563, 0.605], ["O", "4e", 0.168, 0.687, 0.056], ["O", "4e", 0.211, 0.512, 0.808], ["O", "4e", 0.214, 0.249, 0.899], ["O", "4e", 0.22, 0.743, 0.909], ["O", "4e", 0.227, 0.011, 0.823], ["O", "4e", 0.432, 0.546, 0.044], ["O", "4e", 0.436, 0.066, 0.053], ["O", "4e", 0.449, 0.692, 0.903], ["O", "4e", 0.453, 0.187, 0.903], ["O", "4e", 0.467, 0.739, 0.752], ["O", "4e", 0.472, 0.007, 0.745]]}}, "values": {"volume_Å3_per_atom": 15.78, "density_g_per_cm3": 6.1, "formation_energy_eV_per_atom": -1.835, "band_gap_eV": 4.5, "least_direct_gap_eV": 4.53, "magnetic_order": "none"}, "measured": ["The calculation began from the structure of COD 1529758 (Chen and Sleight, Journal of Solid State Chemistry, 1986)."], "notes_on_the_results": {"notes": ["Relaxed Bi₂Mo₂O₉: space group P2_1/c, 104 atoms in the primitive cell, 15.78 Å³ per atom, 6.10 g/cm³", "Neighbours: Bi1 has 8 O at 2.32 to 2.66 Å [BiO₈ square antiprism]. Bi2 has 7 O at 2.17 to 2.89 Å [1 more O at 3.04 Å]. Bi3 has 8 O (3 at 2.19 to 2.24 and 5 at 2.63 to 3.03 Å). Bi4 has 7 O (4 at 2.20 to 2.40 and 3 at 2.70 to 2.97 Å) [1 more O at 3.09 Å]. Mo1, Mo2, Mo3 and Mo4 have 4 O at 1.72 to 1.81 Å [MoO₄ tetrahedron, angles 105 to 117°]. O1, O7, O9, O13 and O15 have 1 Mo at 1.76 to 1.80 Å and 1 Bi at 2.22 to 2.40 Å (Mo–O–Bi 136 to 143°). O2, O5 and O16 have 1 Mo at 1.72 to 1.75 Å and 1 Bi at 2.64 to 2.95 Å (Mo–O–Bi 132 to 150°). O3, O10, O11 and O14 have 1 Mo at 1.77 to 1.81 Å and 2 Bi (1 at 2.35 to 2.48 and 1 at 2.96 to 3.03 Å). O4, O6, O8 and O12 have 1 Mo at 1.76 to 1.81 Å and 2 Bi at 2.55 to 2.89 Å. O17 and O18 have 3 Bi at 2.17 to 2.24 Å. The shortest Bi–Bi distance is 3.58 Å, Bi–Mo 3.81 Å and Mo–Mo 3.94 Å.", "Formation energy: −1.835 eV per atom, from rhombohedral Bi (space group R-3m), bcc Mo (space group Im-3m) and O₂ molecules.", "Magnetism: no moments.", "r²SCAN had relaxed the crystal to 14.84 Å³ per atom.", "Band gap (B3LYP): 4.50 eV, indirect, from the zone-boundary point k = (0, 0, 0.5) to Γ. At their nearest, the two edges' k-points lie 0.26 Å⁻¹ apart. The least direct gap is 4.53 eV, at a point near k = (0.34, 0, −0.05). Spin–orbit coupling, which is left out, may narrow this gap. In our tests on 266 insulators with bismuth, pooled over methods from PBE and r²SCAN to hybrids and G₀W₀, it took 0.45 eV off the gap in the median, and up to 1.7. On this structure r²SCAN's gap is 3.32 eV, and its least direct gap is 3.35 eV. Here k is in the reciprocal axes of the conventional cell."]}, "run_times": {"this_calculation": ["The learned potential PET-MAD, first guess at the structure, which DFT may not use (104 atoms): 50 s on 4 vCPUs (AMD EPYC).", "r²SCAN single point, 3 runs (104 atoms): from 40 s (8 k-points, spin-polarised) to 97 s (36 k-points) on 16 vCPUs, summing to 3.4 min.", "r²SCAN single point (104 atoms, 2 k-points): 43 s on 4 vCPUs (AMD EPYC).", "r²SCAN relaxation (104 atoms, 8 k-points, 7 steps): 48 s on 16 vCPUs (AMD EPYC).", "B3LYP relaxation (104 atoms, 2 k-points, 10 steps): 2.2 min on 32 vCPUs (AMD EPYC).", "r²SCAN single point with band energies, 3 runs (104 atoms, 8 k-points): from 89 s (bands at 43 k-points) to 1.9 min (bands at 50 k-points) on 16 vCPUs (AMD EPYC), summing to 5.2 min.", "B3LYP single point with band energies (104 atoms, 2 k-points, bands at 3 k-points): 4.8 min on 32 vCPUs (Intel Xeon).", "Together these used 6.4 vCPU-hours."]}}